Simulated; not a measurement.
{"formula": "C18H10F4N2O5Zn", "space_group": "P-1", "property": "Bader charges", "method": {"name": "r²SCAN+rVV10, with Bader's analysis of the density", "program": "our DFT code", "known_error": "In our tests on over 100 crystals, our DFT code's and VASP's mean charges of an element differed by 0.01 e in the median, and by about 0.3 e at most, in perchlorates, where our DFT code's match a calculation with all the electrons."}, "notes": ["Sites are numbered by element in the order of the structure's list, and are given only where an element's atoms differ by 0.05 e or more.", "A Bader charge is not an oxidation state: in a salt it's usually smaller, and in an alloy it also counts how the atoms share the space.", "Our own script averages the atoms' charges, and gives any maximum of the density on a bond between two like atoms of a non-metal or metalloid to those atoms.", "The remaining notes are on the crystal's structure and ground state.", "In a crystal of molecules, the gap in r²SCAN+rVV10 was typically 35 to 45% narrower than by G₀W₀ in our tests."], "caution": "The crystal's structure or ground state is in some doubt; see the notes after the results.", "structure": {"cell": {"a": 8.344, "b": 10.401, "c": 10.397, "alpha": 77.42, "beta": 79.96, "gamma": 67.07}, "sites": [["N", "2i", 0.0147, 0.2393, 0.4581], ["N", "2i", 0.1764, 0.3873, 0.2848], ["H", "2i", -0.0162, 0.2125, 0.8351], ["H", "2i", 0.1577, 0.4523, 0.867], ["H", "2i", 0.1527, 0.9153, 0.2633], ["H", "2i", 0.1386, 0.8802, 0.5105], ["H", "2i", 0.1503, 0.3472, 0.6869], ["H", "2i", 0.2381, 0.4596, 0.0897], ["H", "2i", 0.2441, 0.5661, 0.8535], ["H", "2i", 0.3032, 0.4386, 0.5531], ["H", "2i", 0.4241, 0.576, 0.139], ["H", "2i", 0.4579, 0.5647, 0.3769], ["Zn", "2i", 0.0118, 0.2862, 0.256], ["C", "2i", -0.0034, 0.2161, 0.7291], ["C", "2i", 0.083, 0.852, 0.3249], ["C", "2i", 0.0733, 0.8353, 0.4615], ["C", "2i", 0.098, 0.301, 0.5096], ["C", "2i", 0.0894, 0.2923, 0.646], ["C", "2i", 0.1928, 0.3799, 0.4128], ["C", "2i", 0.2028, 0.1936, 0.0342], ["C", "2i", 0.2585, 0.4559, 0.1906], ["C", "2i", 0.2635, 0.7823, 0.8276], ["C", "2i", 0.2708, 0.9747, 0.9351], ["C", "2i", 0.294, 0.4429, 0.4495], ["C", "2i", 0.3041, 0.0956, 0.9369], ["C", "2i", 0.3292, 0.8979, 0.8315], ["C", "2i", 0.3625, 0.5203, 0.2193], ["C", "2i", 0.38, 0.5133, 0.3513], ["C", "2i", 0.416, 0.1308, 0.8319], ["C", "2i", 0.4361, 0.9409, 0.7282], ["C", "2i", 0.4841, 0.0541, 0.729], ["O", "2i", 0.132, 0.3223, -0.0092], ["O", "2i", 0.1709, 0.8081, 0.7343], ["O", "2i", 0.1853, 0.528, 0.8036], ["O", "2i", 0.1873, 0.1386, 0.1549], ["O", "2i", 0.3021, 0.6753, 0.9151], ["F", "2i", 0.164, 0.936, 0.0339], ["F", "2i", 0.4064, 0.9106, 0.3688], ["F", "2i", 0.4627, 0.2409, 0.8283], ["F", "2i", 0.498, 0.8722, 0.6252]], "relaxed_in": "r²SCAN+rVV10", "starting_structure": "a measured one from the Crystallography Open Database"}, "values": {"mean_charges_e": {"N": -1.35, "H": 0.21, "Zn": 1.36, "C": 0.46, "O": -1.25, "F": -0.68}, "charges_of_unlike_sites_e": {"H1": 0.1, "H2": 0.65, "H3": 0.13, "H4": 0.12, "H5": 0.08, "H6": 0.12, "H7": 0.64, "H8": 0.08, "H9": 0.12, "H10": 0.07, "C1": -0.02, "C2": 0.0, "C3": 0.53, "C4": 0.53, "C5": -0.02, "C6": 0.54, "C7": 1.78, "C8": 0.55, "C9": 1.81, "C10": 0.55, "C11": -0.01, "C12": 0.06, "C13": 0.07, "C14": 0.01, "C15": -0.01, "C16": 0.58, "C17": 0.6, "C18": 0.64}, "mean_basin_volumes_Å3": {"N": 13.6, "H": 5.1, "Zn": 10.1, "C": 9.0, "O": 16.9, "F": 15.4}}, "ground_state": {"method": "r²SCAN+rVV10", "program": "our DFT code", "energy_above_hull_meV_per_atom": 294, "magnetic_order": "none"}, "notes_on_the_results": {"notes": ["The remaining notes are on the crystal's structure and ground state.", "The crystal's relaxation moved far from the starting structure.", "Its volume ends 7% smaller than in the measured structure from which it began. The calculation leaves out thermal and zero-point expansion."]}, "run_times": {"this_property": ["Our DFT code, r²SCAN+rVV10 single point with Bader charges (80 atoms, 60 k-points): 82 s on 16 vCPUs (Intel Xeon)."]}}